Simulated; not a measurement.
{"formula": "MnSc2O4", "space_group": "Fd-3m", "property": "surface energy and band edges", "of": {"face": "(1 1 1)", "termination": "half a plane of Sc, with Mn at 0.64 Å beneath it as cut"}, "method": {"name": "r²SCAN+U (U = 1.7 eV on Mn) on a slab, with HSE06 for the band edges that are marked so", "program": "dft", "known_error": "Magnets with a gap are untested, and on ten faces of other crystals ionisation energies were on average 0.8 eV too low in r²SCAN and 0.4 eV off in HSE06, and up to 1.7 and 1.1 too low. No slab in those tests had a U."}, "notes": ["The slab was started in the crystal's magnetic order, and no other was tried at the face.", "The band edges are the crystal's own, and leave out the face's states in the gap.", "The moments are sizes, for each element's outermost atoms, however deep those lie. Each is within a sphere whose radius is about 0.4 of its atom's shortest bond, so a change in that bond at the face changes the value by that alone.", "The cut leaves half of one plane on each side, and a face that ends in a whole plane can have very different values.", "The cut breaks 8.9 Sc–O (2.11 Å) and 5.9 Mn–O (2.09 Å) bonds per nm², for the two new faces together.", "With a U, the d or f electrons at a face may have several states, and no other was sought.", "The slab is bare and stoichiometric. A learned potential (PET-OMat) chose its cut and starting positions, from which r²SCAN+U relaxed it, with its middle held. A reconstruction may have been missed.", "The remaining notes are on the crystal's structure and ground state.", "In our tests on oxides of divalent Mn or Ni, the gap in r²SCAN with a U was mostly too narrow, by up to 1.8 eV.", "r²SCAN+U can choose the wrong magnetic order, or give one to a crystal that really has none."], "structure": {"origin_choice": 2, "cell": {"a": 8.842}, "sites": [["Mn", "8a", 0.125, 0.125, 0.125], ["Sc", "16d", 0.5, 0.5, 0.5], ["O", "32e", 0.2614, 0.2614, 0.2614]], "relaxed_in": "r²SCAN+U (U = 1.7 eV on Mn)", "starting_structure": "a calculated one from the Open Quantum Materials Database", "slab": {"atoms": 84, "thickness_A": 15.3, "surface_cell": {"a": 6.25, "b": 10.83, "gamma": 90.0}}}, "values": {"surface_energy_J_per_m2": 1.67, "ionisation_energy_eV": 3.53, "electron_affinity_eV": 0.03, "ionisation_energy_hse06_eV": 4.03, "electron_affinity_hse06_eV": -0.58, "gap_at_face_eV": 1.27, "filled_surface_states_above_valence_top_eV": 0.49, "empty_surface_states_below_conduction_bottom_eV": 1.74, "tensile_surface_stress_averaged_over_directions_N_per_m": -1.9, "outer_atoms_move_out_from_slab_middle_A": {"Sc": -0.14}, "moment_within_spheres_of_topmost_atoms_μB": {"Mn": 3.77}, "their_moment_within_spheres_in_the_crystal_μB": {"Mn": 4.12}}, "ground_state": {"method": "r²SCAN+U", "program": "dft", "energy_above_hull_meV_per_atom": 0, "magnetic_order": "antiferromagnetic"}, "run_times": {"this_property": ["The learned potential PET-OMat, first guess at the structure, which DFT may not use (14 atoms): 10 s on 4 vCPUs (Intel Xeon).", "The learned potential PET-OMat, screening and relaxations of candidate slabs, 4 runs: from 41 s (at most 96 atoms, 1 face) to 4.9 min (at most 96 atoms, 7 faces) on 16 vCPUs (AMD EPYC), summing to 10 min.", "r²SCAN+U relaxation in a fixed cell, 6 runs (spin-polarised, cell with vacuum): from 45 s (84 atoms, 6 k-points, 5 steps) to 4.1 min (84 atoms, 6 k-points, 6 steps) on 16 vCPUs, summing to 11 min.", "r²SCAN+U single point, 9 runs (spin-polarised, cell with vacuum): from 34 s (56 atoms, 4 k-points) to 3.7 min (140 atoms, 9 k-points) on 16 vCPUs, summing to 15 min.", "r²SCAN+U single point, 3 runs (spin-polarised): from 39 s (14 atoms, 96 k-points) to 60 s (28 atoms, 40 k-points) on 4 vCPUs (Intel Xeon), summing to 2.6 min.", "r²SCAN+U single point with band energies, 3 runs (spin-polarised, cell with vacuum): from 5.0 min (84 atoms, 12 k-points, bands at 16 k-points) to 6.9 min (140 atoms, 9 k-points, bands at 16 k-points) on 16 vCPUs (Intel Xeon), summing to 17 min.", "r²SCAN+U single point with band energies, 2 runs (14 atoms, bands at 1 k-point, spin-polarised): 13 s (3×3×3 k-mesh) and 18 s (4×4×4 k-mesh) on 4 vCPUs (Intel Xeon).", "HSE06 single point with band energies (14 atoms, 3×3×3 k-mesh, bands at 1 k-point, spin-polarised): 23 s on 16 vCPUs (Intel Xeon).", "HSE06 single point, 3 runs (4 k-points, spin-polarised, cell with vacuum): from 4.0 min (56 atoms) to 8.4 min (84 atoms) on 16 vCPUs (Intel Xeon), summing to 17 min.", "Together these used 19 vCPU-hours.", "These runs were for 3 cuts of its faces together."]}}